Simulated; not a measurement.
{"formula": "InAl3N4", "space_group": "Cm", "property": "a calculation that gave no result", "of": {"calculation": "a search for hops corrected by DFT", "settings": {"ion": "Al", "by": "vacancy", "directions": 1}}, "method": {"name": "a search for hops corrected by DFT, for the crystal as relaxed in r²SCAN", "program": "UPET 0.3.1, and the DFT code"}, "notes": ["The remaining notes are on the crystal's structure and ground state.", "The gap in r²SCAN is typically 20 to 30% too narrow, by our tests."], "structure": {"cell": {"a": 11.774, "b": 3.202, "c": 5.575, "beta": 117.84}, "sites": [["In", "2a", 0, 0, 0], ["Al", "2a", 0.2443, 0, 0.5813], ["Al", "2a", 0.4968, 0, 0.5036], ["Al", "2a", 0.7546, 0, 0.0932], ["N", "2a", 0.2037, 0, 0.2049], ["N", "2a", 0.4232, 0, 0.734], ["N", "2a", 0.6861, 0, 0.6944], ["N", "2a", 0.9375, 0, 0.2983]], "relaxed_in": "r²SCAN", "starting_structure": "an ordered model of a disordered alloy, made by putting other elements into a structure from the Materials Project or the Crystallography Open Database and relaxing it with the learned potential PET-OMat"}, "ground_state": {"method": "r²SCAN", "program": "dft", "energy_above_hull_meV_per_atom": 85, "magnetic_order": "none"}, "notes_on_the_results": {"notes": ["No barrier is given for Al by vacancies, since one candidate hop's saddle wasn't reached or wasn't sought, and the learned potential's rough energy halfway along it leaves open that this hop gives a lower path. The search ran in the learned potential PET-OMat, in a supercell of 72 atoms that repeats every 9.6 Å, with the crystal's lattice held. The vacancy is made by removing Al³⁺, against a uniform background charge. A real vacancy may take a lower charge than that. As the potential relaxes it in this supercell, without DFT, the vacancy is lowest at Al3. It is 0.15 eV higher at Al1; 0.19 eV higher when split, with one Al between two empty sites, Al2 and Al3, that lie 3.14 Å apart (that Al has 4 N at 1.82 to 1.96 Å and 2 Al at 2.61 to 2.64 Å); and 0.43 eV higher at Al2. In r²SCAN, Al3 is the lowest, and the split form on Al2/Al3 is 0.15 eV higher, Al1 is 0.52 eV higher and Al2 is 0.87 eV higher. Energies are counted from the vacancy's lowest form, and the potential's values, in the same supercell, are in brackets. Those come from structures that the potential relaxed and DFT didn't. The vacancy's hops calculated in r²SCAN are one from Al3 to Al1, of 3.21 Å along ⟨011⟩, with its saddle at 1.64 eV (1.59); one from Al1 to Al1, of 3.20 Å along b, at 1.96 eV (1.04). The potential's own energies, on structures that it relaxed and DFT didn't, give 1.04 eV in this supercell. Taken as they stand, DFT's give a path along b at 1.64 eV. That figure fails a check, so it may be far off, and doesn't count as a value. Within one search, any second potential only recalculates the energies, with no atom moved, and its figures aren't given here."]}, "run_times": {"this_calculation": ["The learned potential PET-MAD, relaxations and nudged elastic bands for a vacancy's hops (71 atoms, at least 24 paths, minima and saddles relaxed again with 287 atoms): 39 min on 16 vCPUs (Intel Xeon).", "The learned potential PET-OMat, relaxations and nudged elastic bands for a vacancy's hops (71 atoms, at least 24 paths, minima and saddles relaxed again with 287 atoms): 36 min on 16 vCPUs (AMD EPYC).", "The learned potential PET-OMat, finite-difference Hessian to precondition DFT's steps, 6 runs (71 atoms): 40 to 44 s each on 4 vCPUs, summing to 4.3 min.", "r²SCAN single point, 31 runs (71 atoms, 1 k-point, charged cell): 7 to 20 s each on 4 vCPUs, summing to 5.1 min.", "Together these used 21 vCPU-hours."]}}